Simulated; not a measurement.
{"formula": "HfMn4Ga", "space_group": "F-43m", "property": "magnetic ground state among collinear orders", "method": {"name": "r²SCAN", "program": "dft", "known_error": "On metals of V to Ni other than oxides and halides in our tests, it told rightly whether a magnet has a net moment or is an antiferromagnet in 82 of 96, made strong magnets' net moments 14% too large on average, and gave moments to 13 of 22 that have no magnetic order. Its competing phases and elements may have used any of our builds. Put on one zero, their energies agreed within 0.13 meV per atom in nine of ten, but about one magnetic run in fifty ended in another state."}, "notes": ["The moments are spins alone, and a site's is that within a sphere whose radius is about 0.4 of its atom's shortest bond.", "The values with spin–orbit coupling rest on a further run, with no atom moved and the spins started along c. All the others leave it out.", "Plain r²SCAN's moments in the antiferromagnetic metals that we tested were about right where the measured ones are large, but 1 to 2 μB too high where those are about 2 μB or less. Plain r²SCAN also gives moments, small or large, to many metals that have no magnetic order."], "caution": "Some of these results are doubtful; see the notes after them.", "values": {"magnetic_order": "antiferromagnetic", "kind_of_order_is_decided_in_this_method": true, "net_moment_μB_per_formula_unit": 0.0, "site_moments_μB": {"Mn": [2.72, -2.72]}, "with_spin_orbit": {"sizes_of_spin_moments_μB": {"Mn": 2.72}}, "without_it_on_the_same_k_points": {"sizes_of_spin_moments_μB": {"Mn": 2.73}}, "list_of_orders": [{"order": "the ground state's order (spins opposed in 2/3 of the Mn–Mn pairs at 2.45 Å, none at 2.51 Å and 2/3 at 4.29 Å)", "energy_meV_per_magnetic_atom": -265}, {"order": "spins opposed in 2/3 of the Mn–Mn pairs at 2.45 Å, 2/3 at 2.51 Å and 2/3 at 4.29 Å", "energy_meV_per_magnetic_atom": -170}, {"order": "spins opposed in 2/3 of the Mn–Mn pairs at 2.45 Å, 2/3 at 2.51 Å and 1/3 at 4.29 Å", "energy_meV_per_magnetic_atom": -160}, {"order": "spins opposed in none of the Mn–Mn pairs at 2.45 Å, 2/3 at 2.51 Å and 2/3 at 4.29 Å", "energy_meV_per_magnetic_atom": -134}, {"order": "parallel spins", "energy_meV_per_magnetic_atom": 0}]}, "structure": {"cell": {"a": 7.013}, "sites": [["Hf", "4a", 0, 0, 0], ["Mn", "16e", 0.6234, 0.6234, 0.6234], ["Ga", "4c", 0.25, 0.25, 0.25]], "relaxed_in": "r²SCAN", "starting_structure": "a calculated one from the Alexandria database"}, "ground_state": {"method": "r²SCAN", "program": "dft", "energy_above_hull_meV_per_atom": 126}, "notes_on_the_results": {"notes": ["By their coarse meshes of k-points, the list's energies can be several meV off.", "Spins are opposed in 2/3 of the Mn–Mn pairs at 2.45 Å and in none at 2.51 Å. The spins form (100) layers 1.8 Å apart, two up and two down.", "This is the lowest state found from 20 collinear starts. The list's distances and energies, per Mn, are from rougher runs with fewer k-points, on one structure close to the final one. With the two compared states relaxed and with the full k-points, this state lies 190 meV per Mn below the state whose large Mn spins are parallel. The list leaves out further states, from −62 up.", "In its magnetic order, a distortion strains the crystal by up to 0.9% and shifts atoms by up to 0.03 Å, which is averaged out in the structure that is given."]}}